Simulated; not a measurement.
{"formula": "ZnMnIn2Br6", "space_group": "P1", "property": "electric field gradients and quadrupole couplings", "method": {"name": "r²SCAN+U+rVV10 (U = 1.7 eV on Mn)", "program": "dft", "known_error": "In our tests on 74 crystals, none a known magnet or with a U, 83 quadrupole couplings lay typically 10% from the measured ones, but small ones can be far off, and in four salts with nearly degenerate d orbitals Fe's Mössbauer splittings were mostly 1.6 to 3 times too large."}, "notes": ["The gradients are for atoms at rest. Vzz is the tensor's principal value of largest size. A coupling is the size of eQVzz/h, for the isotope's tabulated quadrupole moment Q (Stone, IAEA, INDC(NDS)-0833, 2021). A site's number counts its element's sites in the structure's order.", "Spin–orbit coupling is left out, which can move the gradients at and beside In. In our tests it moved some heavy elements' by next to nothing, and Bi's in Bi₂Se₃ by over half.", "The gradients are those of the magnetic state, whose order, uneven filling of the orbitals or slight distortion can give a site a gradient or an asymmetry that the structure's symmetry forbids. Where it makes a site's atoms differ, the largest is given. An NQR line leaves out the hyperfine field of that order, which would split it.", "The remaining notes are on the crystal's structure and ground state.", "In our tests on five chlorides and bromides, the gap in r²SCAN with a U was up to 1.5 eV too narrow.", "r²SCAN+U+rVV10 can choose the wrong magnetic order, or give one to a crystal that really has none."], "caution": "Some of these results are doubtful; see the notes after them.", "values": {"sites": {"Zn": {"Vzz_1e21_V_per_m2": -2.99, "asymmetry": 0.97, "isotope": "67Zn", "quadrupole_coupling_size_MHz": 8.83, "highest_NQR_line_MHz": 2.35}, "Mn": {"Vzz_1e21_V_per_m2": 2.78, "asymmetry": 0.96, "isotope": "55Mn", "quadrupole_coupling_size_MHz": 22.2, "highest_NQR_line_MHz": 5.91}, "In1": {"Vzz_1e21_V_per_m2": -6.8, "asymmetry": 0.46, "isotope": "115In", "quadrupole_coupling_size_MHz": 127, "highest_NQR_line_MHz": 20.8}, "In2": {"Vzz_1e21_V_per_m2": -6.18, "asymmetry": 0.5, "isotope": "115In", "quadrupole_coupling_size_MHz": 115, "highest_NQR_line_MHz": 18.8}, "Br1": {"Vzz_1e21_V_per_m2": -15.4, "asymmetry": 0.6, "Vzz_axis": "at 89° to its shortest bond (to Mn)", "isotope": "79Br", "quadrupole_coupling_size_MHz": 115, "highest_NQR_line_MHz": 60.8}, "Br2": {"Vzz_1e21_V_per_m2": 7.17, "asymmetry": 0.99, "isotope": "79Br", "quadrupole_coupling_size_MHz": 53.5, "highest_NQR_line_MHz": 30.8}, "Br3": {"Vzz_1e21_V_per_m2": 19.3, "asymmetry": 0.86, "Vzz_axis": "at 17° to its shortest bond (to Zn)", "isotope": "79Br", "quadrupole_coupling_size_MHz": 144, "highest_NQR_line_MHz": 80.4}, "Br4": {"Vzz_1e21_V_per_m2": 22.8, "asymmetry": 0.85, "Vzz_axis": "towards a neighbouring Zn", "isotope": "79Br", "quadrupole_coupling_size_MHz": 170, "highest_NQR_line_MHz": 94.6}, "Br5": {"Vzz_1e21_V_per_m2": 16.6, "asymmetry": 0.37, "Vzz_axis": "towards a neighbouring Zn", "isotope": "79Br", "quadrupole_coupling_size_MHz": 124, "highest_NQR_line_MHz": 63.2}, "Br6": {"Vzz_1e21_V_per_m2": -17.8, "asymmetry": 0.88, "Vzz_axis": "at 87° to its shortest bond (to Zn)", "isotope": "79Br", "quadrupole_coupling_size_MHz": 133, "highest_NQR_line_MHz": 74.7}}}, "structure": {"cell": {"a": 6.792, "b": 7.786, "c": 7.793, "alpha": 59.75, "beta": 71.36, "gamma": 70.31}, "sites": [["Zn", "1a", 0, 0, 0], ["Mn", "1a", 0.5059, 0.6986, 0.2939], ["In", "1a", 0.3847, 0.3251, 0.1275], ["In", "1a", 0.8899, 0.8287, 0.6341], ["Br", "1a", 0.3536, 0.3951, 0.4799], ["Br", "1a", 0.3721, 0.9002, 0.49], ["Br", "1a", 0.3878, 0.9064, 0.9522], ["Br", "1a", 0.8504, 0.1855, 0.7059], ["Br", "1a", 0.8749, 0.1803, 0.2016], ["Br", "1a", 0.9068, 0.6636, 0.1851]], "relaxed_in": "r²SCAN+U+rVV10 (U = 1.7 eV on Mn)", "starting_structure": "a calculated one from the Alexandria database"}, "ground_state": {"method": "r²SCAN+U+rVV10", "program": "dft", "energy_above_hull_meV_per_atom": 61, "magnetic_order": "antiferromagnetic"}, "notes_on_the_results": {"notes": ["By Löwdin's projections, Br3's p orbital along the axis of Vzz holds 1.78 electrons, and the two across it 1.89 each on average; Br4's p orbital along the axis of Vzz holds 1.75 electrons, and the two across it 1.88 each on average; Br6's p orbital along the axis of Vzz holds 1.92 electrons, and the two across it 1.81 each on average. These counts move charge from anions to cations, so they compare only between sites with like neighbours, and to about 0.03 electron. In our tests an imbalance of under 0.2 electron followed the gradient poorly.", "Where the asymmetry is near 1, Vzz's sign and axis say little.", "The remaining notes are on the crystal's structure and ground state.", "The crystal's relaxation moved far from the starting structure."]}, "run_times": {"this_property": ["r²SCAN+U+rVV10 single point with electric field gradients (20 atoms, 75 k-points, spin-polarised): 1.8 min on 16 vCPUs (Intel Xeon).", "r²SCAN+U+rVV10 single point (20 atoms, 75 k-points, spin-polarised): 3.0 min on 16 vCPUs (Intel Xeon).", "Together these used 75 vCPU-minutes."]}}